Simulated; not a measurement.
{"formula": "Sc5Mg2Ni2Cu", "space_group": "P4/mbm", "property": "orbital make-up of the electronic states", "method": {"name": "r²SCAN, with Löwdin's projections of the states", "program": "our DFT code", "known_error": "In our tests on 61 crystals, our DFT code and VASP agreed within 0.05 eV on a centre and 1 point on a share nine times in ten, but another choice of orbitals often changes a share by 10 to 60% of itself, and typically moves a centre by 0.1 eV, or by 0.3 for an early metal's d and 0.7 for a metal's p."}, "notes": ["Our DFT code projects the states on free atoms' orbitals, made orthogonal by Löwdin's method, and our own script averages over energy, so counts and shares are approximate.", "A shell's centre is the mean energy of the middle 80% of its filled states, over all its element's atoms, and its marks are the means around their 10% and 90% points. Its count includes its share of the bonds, so a formally empty shell has one too.", "Energies are from the Fermi level, and states are counted down to −12 eV, or −17 for Sc 3d. A shell may have gaps between its marks, so its centre is a mean and needn't be a level. Weight in a distant band can pull a mark far out, and the centre too.", "Densities of states are of both spins, and are converged to about 5%, except beside narrow peaks and in dips. Those at the Fermi level are averaged over about 0.1 eV, so beside a steep edge they take in its tail.", "The rest of the states lies in shells that aren't named, such as most elements' outer s, or in no orbital, as between the atoms. Most metals' empty p shells aren't projected on, so their neighbours' counts and shares take in part of that weight.", "The d shell of Sc is wide enough to take in part of the neighbours' states, so its weight in the filled states and at the Fermi level can be too high."], "values": {"filled_shells": {"Sc 3d": {"electrons_per_atom": 2.0, "centre_eV": -1.62, "lower_mark_eV": -3.4, "upper_mark_eV": -0.3}, "Ni 3d": {"electrons_per_atom": 8.9, "centre_eV": -2.31, "lower_mark_eV": -2.9, "upper_mark_eV": -1.6}, "Cu 3d": {"electrons_per_atom": 9.7, "centre_eV": -3.4, "lower_mark_eV": -3.7, "upper_mark_eV": -2.9}}, "states_at_the_fermi_level_per_eV_per_atom": 0.63, "mean_states_per_eV_per_atom_in_ranges_from_the_fermi_level": {"−1.5 to 0 eV": 0.63, "−0.3 to 0 eV": 0.62, "0 to 0.3 eV": 0.82, "0 to 1.5 eV": 0.9}, "shares_at_the_fermi_level_percent": {"Sc 3d": 64, "Ni 3d": 4, "Cu 3d": 1, "the rest": 30}, "states_at_the_fermi_level_per_eV_per_atom_of_its_element": {"Sc 3d": 0.8, "Ni 3d": 0.14, "Cu 3d": 0.062}}, "structure": {"cell": {"a": 10.918, "c": 3.266}, "sites": [["Sc", "2c", 0, 0.5, 0.5], ["Sc", "8j", 0.0682, 0.2, 0.5], ["Mg", "4g", 0.1757, 0.6757, 0], ["Ni", "4g", 0.3686, 0.8686, 0], ["Cu", "2a", 0, 0, 0]], "relaxed_in": "r²SCAN", "starting_structure": "a calculated one from the Alexandria database"}, "ground_state": {"method": "r²SCAN", "program": "our DFT code", "energy_above_hull_meV_per_atom": 15, "magnetic_order": "none"}, "notes_on_the_results": {"notes": ["Within 1.5 eV of the Fermi level the density of states, per eV and atom and averaged over about 0.1 eV, is highest (1.06) at −0.55 eV. Within 1.5 eV of the Fermi level it is lowest (0.46) at −1.35 eV."]}, "run_times": {"this_property": ["Our DFT code, r²SCAN single point with density of states (20 atoms, 176 k-points, 720-point k-mesh for the density of states): 41 s on 16 vCPUs (AMD EPYC)."]}}